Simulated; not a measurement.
{"formula": "Ba2MoO5", "space_group": "I4mm", "property": "infrared spectrum", "method": {"name": "r²SCAN, from the harmonic vibrations at Γ and the Born charges", "program": "dft", "known_error": "In our tests of r²SCAN on 200 measured infrared and Raman lines of 41 crystals, half of the frequencies were within 1.6% and nine in ten within 7%, soft ones worst, but no intensity was compared with a measurement."}, "notes": ["Only a few kinds of bond are examined in naming a mode's motion, so it may also stretch others.", "The lines are at their harmonic, transverse frequencies. Stability away from Γ wasn't calculated. Intensities are areas, averaged over directions and for a mole of the formula as it's written. A relative one has the largest as 100, and is null where symmetry forbids the line. Brackets give the direction of the field that is absorbed. Only the main shares of the kinetic energy are given.", "The remaining notes are on the crystal's structure and ground state.", "In a wide-gap oxide of Ti, V, Nb, Ta, Mo or W, the gap in r²SCAN is typically 0 to 15% below the measured edge of absorption, by our tests."], "caution": "Some of these results are doubtful; see the notes after them.", "values": {"infrared_active_lines": 10, "strongest_line_cm-1": 630, "its_intensity_km_per_mol": 2002, "total_intensity_km_per_mol": 5023, "highest_polar_longitudinal_frequency_cm-1": 914, "lines": [{"frequency_cm-1": 55, "symmetry": "E (⊥ c)", "relative_intensity": 9, "raman_active": true, "kinetic_energy": "O 77%, Ba 18%", "motion": "turns MoO₅ groups"}, {"frequency_cm-1": 90, "symmetry": "B2", "relative_intensity": null, "raman_active": true, "kinetic_energy": "O 100%", "motion": "bends MoO₅ groups"}, {"frequency_cm-1": 97, "symmetry": "E (⊥ c)", "relative_intensity": 0, "raman_active": true, "kinetic_energy": "Ba 82%, O 17%"}, {"frequency_cm-1": 119, "symmetry": "B1", "relative_intensity": null, "raman_active": true, "kinetic_energy": "Ba 100%"}, {"frequency_cm-1": 128, "symmetry": "A1 (∥ c)", "relative_intensity": 12, "raman_active": true, "kinetic_energy": "Ba 39%, Mo 34%, O 27%", "motion": "shifts MoO₅ groups"}, {"frequency_cm-1": 145, "symmetry": "E (⊥ c)", "relative_intensity": 16, "raman_active": true, "kinetic_energy": "Ba 38%, O 34%, Mo 28%"}, {"frequency_cm-1": 170, "symmetry": "A2", "relative_intensity": null, "raman_active": false, "kinetic_energy": "O 100%", "motion": "turns MoO₅ groups"}, {"frequency_cm-1": 332, "symmetry": "E (⊥ c)", "relative_intensity": 6, "raman_active": true, "kinetic_energy": "O 98%", "motion": "bends MoO₅ groups"}, {"frequency_cm-1": 345, "symmetry": "A1 (∥ c)", "relative_intensity": 7, "raman_active": true, "kinetic_energy": "O 77%, Mo 23%", "motion": "bends MoO₅ groups"}, {"frequency_cm-1": 366, "symmetry": "E (⊥ c)", "relative_intensity": 69, "raman_active": true, "kinetic_energy": "O 72%, Mo 28%", "motion": "bends MoO₅ groups"}, {"frequency_cm-1": 499, "symmetry": "B1", "relative_intensity": null, "raman_active": true, "kinetic_energy": "O 100%", "motion": "bends MoO₅ groups"}, {"frequency_cm-1": 576, "symmetry": "B2", "relative_intensity": null, "raman_active": true, "kinetic_energy": "O 100%", "motion": "stretches Mo–O antisymmetrically"}, {"frequency_cm-1": 630, "symmetry": "E (⊥ c)", "relative_intensity": 100, "raman_active": true, "kinetic_energy": "O 85%, Mo 15%", "motion": "stretches Mo–O antisymmetrically"}, {"frequency_cm-1": 748, "symmetry": "A1 (∥ c)", "relative_intensity": 20, "raman_active": true, "kinetic_energy": "O 90%", "motion": "stretches Mo–O"}, {"frequency_cm-1": 895, "symmetry": "A1 (∥ c)", "relative_intensity": 13, "raman_active": true, "kinetic_energy": "O 89%", "motion": "stretches Mo–O"}]}, "structure": {"cell": {"a": 6.161, "c": 7.734}, "sites": [["Ba", "4b", 0, 0.5, 0], ["Mo", "2a", 0, 0, 0.254], ["O", "2a", 0, 0, 0.4802], ["O", "8c", 0.2087, 0.2087, 0.1916]], "relaxed_in": "r²SCAN", "starting_structure": "a calculated one from the Alexandria database"}, "ground_state": {"method": "r²SCAN", "program": "dft", "energy_above_hull_meV_per_atom": 96, "magnetic_order": "none"}, "notes_on_the_results": {"notes": ["By symmetry, the optical modes are 2B1 + 2B2, seen in Raman spectra alone; 4A1 + 6E, seen in both Raman and infrared spectra; and A2, seen in neither.", "The Born charges, as means over directions and each element's atoms, are 2.67 for Ba, 4.38 for Mo and −1.94 for O. A line's dipole needn't follow from the mean Born charges, since their principal values run from 2.56 to 5.30 for Mo and from −3.11 to −1.07 for O.", "In this method a strain lowers the structure's energy, so it is mechanically unstable, and these values are for it undistorted.", "The remaining notes are on the crystal's structure and ground state.", "The crystal lies 96 meV per atom above another structure of this formula, one built by analogy with a form of Ba₂IrO₅, in space group Pna2_1."]}, "run_times": {"this_property": ["r²SCAN DFPT Γ-point phonons, permittivity and Born charges with their ground state (8 atoms, 75 k-points, further k-points of its own for the field's response): 12 s on 16 vCPUs (Intel Xeon)."]}}